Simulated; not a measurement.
{"formula": "Ru2TiSi", "space_group": "Fm-3m", "property": "relaxed structure and ground state", "method": {"name": "rev-vdW-DF2", "program": "VASP 6.6.1", "in_general": "The crystal is relaxed with density functional theory in VASP, a plane-wave PAW code, using rev-vdW-DF2, a nonlocal van der Waals functional, with spin. DFT starts from a learned potential's guess (PET-MAD or PET-OMat) where that lies near the starting structure, and from the starting structure too where the guess goes far. A few collinear magnetic orders are tried wherever a moment survives, and the relaxation keeps the starting symmetry unless such an order lowers it. All this is at 0 K, for perfectly ordered crystals, without zero-point energy, spin–orbit coupling or a Hubbard U. VASP gives the energies, forces and stresses, and our own optimiser moves the atoms and the cell, with the stress corrected for the finite cutoff."}, "structure": {"cell": {"a": 5.972}, "sites": [["Ru", "8c", 0.25, 0.25, 0.25], ["Ti", "4a", 0, 0, 0], ["Si", "4b", 0.5, 0.5, 0.5]], "relaxed_in": "rev-vdW-DF2", "starting_structure": "a calculated one from the Materials Cloud three-dimensional crystals database, as copied in the data set Massive Atomic Diversity", "before_relaxation": {"space_group": "Fm-3m", "cell": {"a": 5.933}, "sites": [["Ru", "8c", 0.25, 0.25, 0.25], ["Ti", "4a", 0, 0, 0], ["Si", "4b", 0.5, 0.5, 0.5]]}}, "values": {"volume_Å3_per_atom": 13.31, "density_g_per_cm3": 8.67, "formation_energy_eV_per_atom": -0.868, "band_gap_eV": 0.0, "magnetic_order": "none"}, "notes_on_the_results": {"notes": ["Relaxed Ru₂TiSi: space group Fm-3m, 4 atoms in the primitive cell, 13.31 Å³ per atom, 8.67 g/cm³", "Neighbours: Ru has 4 Si at 2.59 Å, 4 Ti at 2.59 Å and 6 Ru at 2.99 Å. Ti has 8 Ru at 2.59 Å and 6 Si at 2.99 Å. Si has 8 Ru at 2.59 Å and 6 Ti at 2.99 Å.", "Formation energy: −0.868 eV per atom, from hcp Ru (space group P6_3/mmc), ω-Ti (space group P6/mmm; rev-vdW-DF2 puts this form 11 meV per atom lower than hcp Ti) and Si (space group Fd-3m).", "Magnetism: no moments. No lower state came from starting with parallel spins.", "Band gap (rev-vdW-DF2): none, as the valence and conduction bands overlap, by at least 0.09 eV. The density of states at the Fermi level, averaged over about 0.1 eV, is 0.02 per eV per atom."]}, "run_times": {"this_calculation": ["The learned potential PET-MAD, first guess at the structure, which DFT may not use (4 atoms): 12 s on 4 vCPUs (Intel Xeon).", "VASP, rev-vdW-DF2 single point, 3 runs (4 atoms, light settings): from 18 s (432 k-points) to 32 s (432 k-points, spin-polarised) on 16 vCPUs, summing to 73 s.", "The learned potential PET-OMat, finite-difference Hessian to precondition DFT's relaxation, 3 runs (4 atoms): 10 to 13 s each on 4 vCPUs (AMD EPYC), summing to 36 s.", "VASP, rev-vdW-DF2 relaxation, 3 runs (4 atoms, 3 steps): from 56 s (6×6×6 k-mesh) to 1.9 min (13×13×13 k-mesh) on 16 vCPUs (Intel Xeon), summing to 3.9 min.", "VASP, rev-vdW-DF2 single point with band energies (4 atoms, 9×9×9 k-mesh, bands at 328 k-points): 74 s on 16 vCPUs (AMD EPYC).", "Together these used 1.7 vCPU-hours."]}}